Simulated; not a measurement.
{"formula": "NpH2Br", "space_group": "R-3m", "property": "electric field gradients and quadrupole couplings", "method": {"name": "r²SCAN+rVV10", "program": "dft", "known_error": "In our tests on 74 crystals, none a known magnet or with a U, 83 quadrupole couplings lay typically 10% from the measured ones, but small ones can be far off, and in four salts with nearly degenerate d orbitals Fe's Mössbauer splittings were mostly 1.6 to 3 times too large."}, "notes": ["The gradients are for atoms at rest. Vzz is the tensor's principal value of largest size. A coupling is the size of eQVzz/h, for the isotope's tabulated quadrupole moment Q (Stone, IAEA, INDC(NDS)-0833, 2021). A site's number counts its element's sites in the structure's order.", "Spin–orbit coupling is left out, which can move the gradients at and beside Np. In our tests it moved some heavy elements' by next to nothing, and Bi's in Bi₂Se₃ by over half.", "The gradients are those of the magnetic state, whose order, uneven filling of the orbitals or slight distortion can give a site a gradient or an asymmetry that the structure's symmetry forbids. Where it makes a site's atoms differ, the largest is given. An NQR line leaves out the hyperfine field of that order, which would split it.", "Our tests had no ²H.", "The remaining notes are on the crystal's structure and ground state.", "A partly filled 5f shell has several states in r²SCAN, and a calculation can end in one that is up to 0.1 eV per atom above the lowest, with another gap and another ranking of the magnetic orders.", "The ground state's moments on neptunium are the spins alone, without the orbital moments that spin–orbit coupling brings. The real moments on neptunium, and their order, may be quite different, or they may vanish.", "r²SCAN puts the filled 5f levels of neptunium too high and the empty ones too low, so the real gap may be much wider than r²SCAN's.", "With spin–orbit coupling a gap in r²SCAN+rVV10 is usually too narrow, so it needn't be nearer the real one than the gap without.", "r²SCAN+rVV10 can choose the wrong magnetic order, or give one to a crystal that really has none."], "caution": "The crystal's structure or ground state is in some doubt; see the notes after the results.", "structure": {"cell": {"a": 3.871, "c": 31.203}, "sites": [["Np", "6c", 0, 0, 0.114], ["H", "6c", 0, 0, 0.1878], ["H", "6c", 0, 0, 0.4541], ["Br", "6c", 0, 0, 0.2833]], "relaxed_in": "r²SCAN+rVV10", "starting_structure": "a calculated one, made by putting other elements into a structure from the Materials Project or the Crystallography Open Database and relaxing it with the learned potential PET-OMat"}, "values": {"sites": {"Np": {"Vzz_1e21_V_per_m2": null}, "H1": {"Vzz_1e21_V_per_m2": 0.2, "asymmetry": 0.28, "isotope": "2H", "quadrupole_coupling_size_MHz": 0.014, "highest_NQR_line_MHz": 0.011}, "H2": {"Vzz_1e21_V_per_m2": -0.52, "asymmetry": 0.08, "isotope": "2H", "quadrupole_coupling_size_MHz": 0.036, "highest_NQR_line_MHz": 0.028}, "Br": {"Vzz_1e21_V_per_m2": 2.72, "asymmetry": 0.22, "Vzz_axis": "towards a neighbouring H", "isotope": "79Br", "quadrupole_coupling_size_MHz": 20.3, "highest_NQR_line_MHz": 10.2}}}, "ground_state": {"method": "r²SCAN+rVV10", "program": "dft", "energy_above_hull_meV_per_atom": 4, "magnetic_order": "antiferromagnetic"}, "notes_on_the_results": {"notes": ["In 10²¹ V/m², Vzz comes out as +14.8 (asymmetry 0.05) at Np. That isn't given as a value, since the f shell may be partly filled, and this calculation can't be relied on for which of its orbitals are filled.", "By Löwdin's projections, Br's p orbital along the axis of Vzz holds 1.74 electrons, and the two across it 1.75 each on average. These counts move charge from anions to cations, so they compare only between sites with like neighbours, and to about 0.03 electron. In our tests an imbalance of under 0.2 electron followed the gradient poorly.", "The remaining notes are on the crystal's structure and ground state.", "A distortion to a lower symmetry strains the crystal by up to 0.3% and shifts atoms by up to 0.06 Å, which is averaged out in the structure that is given."]}, "run_times": {"this_property": ["r²SCAN+rVV10 single point with electric field gradients (8 atoms, 300 k-points, spin-polarised): 49 s on 16 vCPUs (AMD EPYC).", "r²SCAN+rVV10 single point (8 atoms, 300 k-points, spin-polarised): 57 s on 16 vCPUs (Intel Xeon).", "Together these used 28 vCPU-minutes."]}}